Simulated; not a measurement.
{"formula": "MnRh6Al5", "space_group": "Cmmm", "property": "plasma frequency and Fermi velocity", "method": {"name": "r²SCAN", "program": "The DFT code and BoltzTraP2 26.3.1", "known_error": "In our tests on 28 metals, its plasma frequencies missed the measured ones by 13% in the median and were mostly too high, most of all in the magnets Fe and FeSn, at 1.7 and 2.6 times the measured."}, "notes": ["BoltzTraP2 interpolated the bands from 605 irreducible k-points. The sums over the Fermi surface are at 300 K, without spin–orbit coupling. The plasma frequency is Drude's, unscreened. All electrons are taken to have one mean free path λ, which isn't calculated. Correlations that make electrons heavier are left out.", "These are the figures of the magnetic order that is given, and can change much with that order.", "The remaining notes are on the crystal's structure and ground state.", "r²SCAN can give a metal moments that are too large, or that the real one lacks, and can choose the wrong order."], "structure": {"cell": {"a": 4.224, "b": 12.67, "c": 5.981}, "sites": [["Mn", "2a", 0, 0, 0], ["Rh", "4l", 0, 0.5, 0.2559], ["Rh", "8n", 0, 0.169, 0.2519], ["Al", "2d", 0, 0, 0.5], ["Al", "4i", 0, 0.3356, 0], ["Al", "4j", 0, 0.3336, 0.5]], "relaxed_in": "r²SCAN", "starting_structure": "a calculated one from the Alexandria database"}, "values": {"plasma_frequency_eV": 3.96, "rms_fermi_velocity_1e5_m_per_s": 7.19, "resistivity_times_mean_free_path_1e-16_ohm_m2": 24.8, "lowest_plasma_frequency_eV": 3.64, "highest_plasma_frequency_eV": 4.28, "resistivity_times_mean_free_path_along_best_axis_1e-16_ohm_m2": 21.3, "resistivity_times_mean_free_path_along_worst_axis_1e-16_ohm_m2": 28.9, "spin_polarisation_of_current_percent": 15}, "ground_state": {"method": "r²SCAN", "program": "dft", "energy_above_hull_meV_per_atom": 0, "magnetic_order": "ferromagnetic"}, "notes_on_the_results": {"notes": ["The plasma frequency is 4.28 eV along a, 3.93 along b and 3.64 along c, with a root mean square of 3.96.", "The resistivity times λ is 21.3 × 10⁻¹⁶ Ω m² along a, 25.5 along b and 28.9 along c, with a harmonic mean of 24.8.", "The mean plasma frequency is 3.01 eV for the majority spin and 2.58 eV for the minority spin, which add in squares. In these sums the two spins have 0.09 and 0.07 states per eV and atom, with root-mean-square velocities of 7.25 and 7.10 × 10⁵ m/s. With one relaxation time, the current's spin polarisation is 15%, in favour of the majority spin."]}, "run_times": {"this_property": ["r²SCAN single point with band energies, 6 runs (12 atoms, 640 k-points, spin-polarised): from 16 s (bands at 99 k-points) to 27 s (bands at 320 k-points) on 16 vCPUs (AMD EPYC), summing to 2.3 min.", "BoltzTraP2, band interpolation and Boltzmann transport, 3 runs (12 atoms, 12 bands): from 10 s (605 irreducible k-points) to 14 s (99 irreducible k-points) on 4 vCPUs (AMD EPYC), summing to 37 s.", "Together these used 39 vCPU-minutes."]}}